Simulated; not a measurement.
{"formula": "MoRu3", "space_group": "Pmm2", "property": "band gap", "method": {"name": "HSE06, without phonons or spin–orbit coupling", "program": "dft", "known_error": "In our tests HSE06 closed several narrow gaps, of up to 0.3 eV, and an optical one of 0.75 eV. A zero can also be false where the real crystal has a lower symmetry."}, "caution": "The crystal's structure or ground state is in some doubt; see the notes after the results.", "values": {"band_gap_eV": 0.0}, "structure": {"cell": {"a": 2.746, "b": 4.328, "c": 4.708}, "sites": [["Mo", "1a", 0, 0, 0], ["Ru", "1b", 0, 0.5, 0.3373], ["Ru", "1c", 0.5, 0, 0.4903], ["Ru", "1d", 0.5, 0.5, 0.8324]], "relaxed_in": "r²SCAN", "starting_structure": "a calculated one from the Alexandria database"}, "ground_state": {"method": "r²SCAN", "program": "dft", "energy_above_hull_meV_per_atom": 36, "band_gap_eV": 0.0, "magnetic_order": "none"}, "notes_on_the_results": {"notes": ["The remaining notes are on the crystal's structure and ground state.", "The crystal lies 36 meV per atom above another structure of this formula, one from the Materials Project in space group P6_3/mmc."]}, "run_times": {"this_property": ["HSE06 single point with band energies (4 atoms, 350 k-points, bands at 12 k-points): 82 s on 16 vCPUs (AMD EPYC)."]}}